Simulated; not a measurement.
{"formula": "FeB", "space_group": "Pnma", "property": "vacancy", "of": {"defect": "Fe vacancy", "charge": 0}, "method": {"name": "r²SCAN supercell, relaxed in a fixed cell", "program": "dft", "known_error": "In 25 pure metals the vacancy's energy was 0.3 eV from the measured one on average and up to 1.1 eV off; no alloy or metallic compound was checked, and of magnetic compounds only two oxides, whose O vacancies were 0.3 and 0.9 eV too high."}, "notes": ["It is in an antiferromagnetic supercell of 96 atoms that repeats every 8.6 Å.", "In the compound the chemical potential of Fe is at most its element's, and wherever it is lower, the vacancy costs less by as much.", "The remaining notes are on the crystal's structure and ground state.", "A real form can lie above another if it is made at high pressure or temperature. DFT can also misrank two forms, as r²SCAN puts rutile above anatase, and hcp Co above bcc.", "r²SCAN puts the magnetic metals Cr, Fe and Co too low in energy beside many of their compounds, so one that has been made can seem unstable, most of all where that element is among its competing phases.", "r²SCAN can give a metal moments that are too large, or that the real one lacks, and can choose the wrong order."], "caution": "The crystal's structure or ground state is in some doubt; see the notes after the results.", "structure": {"cell": {"a": 5.488, "b": 2.926, "c": 4.05}, "sites": [["Fe", "4c", 0.1806, 0.25, 0.1207], ["B", "4c", 0.0357, 0.25, 0.6155]], "relaxed_in": "r²SCAN", "starting_structure": "a measured one from the Crystallography Open Database"}, "values": {"formation_energy_with_its_atom_put_in_its_element_eV": 1.79, "the_same_with_no_atom_moved_eV": 1.97, "element_as": "ferromagnetic bcc Fe (space group Im-3m)", "change_of_net_moment_muB": 3.4}, "ground_state": {"method": "r²SCAN", "program": "dft", "energy_above_hull_meV_per_atom": 20, "magnetic_order": "antiferromagnetic"}, "notes_on_the_results": {"notes": ["A magnetic order or a slight distortion makes its Fe atoms unlike, and this is the cheapest that was calculated.", "Relaxing moves the nearest atoms: 7 B by 0.03 to 0.13 Å inwards.", "A learned potential (PET-OMat) gave DFT its first guesses, and found no other low minimum by pushing the atoms around this vacancy. Also relaxed: another Fe, 0.03 eV higher (its largest move is B's 0.10 Å).", "The remaining notes are on the crystal's structure and ground state.", "The crystal lies 20 meV per atom above another structure of this formula, one from the Materials Project in space group Cmcm.", "In its magnetic order, a distortion strains the crystal by up to 0.3% and shifts atoms by up to 0.04 Å, which is averaged out in the structure that is given."]}, "run_times": {"this_property": ["The learned potential PET-OMat, relaxations of a supercell with a vacancy (95 atoms, 2 defect positions): 38 s on 16 vCPUs (AMD EPYC).", "r²SCAN relaxation in a fixed cell, 3 runs (24 k-points, spin-polarised): from 3.7 min (96 atoms, 5 steps) to 4.1 min (95 atoms, 6 steps) on 16 vCPUs (AMD EPYC), summing to 12 min.", "r²SCAN single point, 4 runs (spin-polarised): from 16 s (16 atoms, 144 k-points) to 3.6 min (95 atoms, 24 k-points) on 16 vCPUs (AMD EPYC), summing to 7.6 min.", "r²SCAN single point, 2 runs (95 atoms, 192 k-points, spin-polarised): 11 min each on 32 vCPUs (AMD EPYC).", "Together these used 17 vCPU-hours.", "Its runs, timed or not, include those on the perfect crystal, but not any shared ones behind its element's energy."]}}